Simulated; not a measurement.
{"formula": "Ag3AsSe4", "space_group": "I-42m", "property": "barrier to an atom's migration", "of": {"atom": "Ag", "mechanism": "vacancy", "path": "the easiest"}, "method": {"name": "a search for hops in the learned potential PET-MAD, which gave no path to be calculated in r²SCAN+rVV10", "program": "UPET 0.3.1 and ASE 3.30", "known_error": "For vacancies in eight pure metals in our tests, plain r²SCAN missed measured barriers by 0.12 eV on average."}, "notes": ["Within one search, any second potential only recalculates the energies, with no atom moved, and its figures aren't given here.", "The remaining notes are on the crystal's structure and ground state.", "r²SCAN+rVV10 puts Cu's and Ag's filled d levels too high, so such a compound's gap is typically 0.6 to 1.1 eV too narrow, and can close."], "structure": {"cell": {"a": 5.969, "c": 11.518}, "sites": [["Ag", "2a", 0, 0, 0], ["Ag", "4d", 0, 0.5, 0.25], ["As", "2b", 0, 0, 0.5], ["Se", "8i", 0.2289, 0.2289, 0.3814]], "relaxed_in": "r²SCAN+rVV10", "starting_structure": "a guess, made by putting other elements into another crystal's structure, and relaxing or resizing it with learned potentials"}, "values": {"barrier_eV": null}, "ground_state": {"method": "r²SCAN+rVV10", "program": "dft", "energy_above_hull_meV_per_atom": 58, "magnetic_order": "none"}, "notes_on_the_results": {"notes": ["No barrier is given, since the perfect crystal is unstable in the learned potential PET-MAD: relaxed from small random shifts, its atoms end up to 0.7 Å from their sites, and its energy falls by 8 meV per atom, which is too far for the search to follow hops between those sites. That rests on structures that the potential relaxed and DFT didn't.", "The remaining notes are on the crystal's structure and ground state.", "Another structure of this formula, one built by analogy with a form of Ag₃PSe₄, in space group Pmn2_1, lies 19 meV per atom below the crystal."]}, "run_times": {"this_property": ["The learned potential PET-MAD, relaxations and nudged elastic bands for a vacancy's hops, unfinished (63 atoms): 27 s on 16 vCPUs (AMD EPYC)."]}}